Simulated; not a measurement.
{"formula": "CeRh2B2C", "space_group": "I4/mmm", "property": "plasma frequency and Fermi velocity", "method": {"name": "r²SCAN", "program": "The DFT code and BoltzTraP2 26.3.1", "known_error": "In our tests on 28 metals, its plasma frequencies missed the measured ones by 13% in the median and were mostly too high, most of all in the magnets Fe and FeSn, at 1.7 and 2.6 times the measured."}, "notes": ["BoltzTraP2 interpolated the bands from 1598 irreducible k-points. The sums over the Fermi surface are at 300 K, without spin–orbit coupling. The plasma frequency is Drude's, unscreened. All electrons are taken to have one mean free path λ, which isn't calculated. Correlations that make electrons heavier are left out.", "These are the figures of the magnetic order that is given, and can change much with that order.", "Where Ce's 4f states lie at the Fermi level, their correlation can make the real velocity and plasma frequency far lower.", "The remaining notes are on the crystal's structure and ground state.", "r²SCAN leaves the 4f electron of trivalent Ce at the Fermi level, which can make an insulator a metal. A partly filled 4f shell has several states in r²SCAN, and a calculation can end in one that is up to 0.1 eV per atom above the lowest.", "r²SCAN can give a metal moments that are too large, or that the real one lacks, and can choose the wrong order."], "structure": {"cell": {"a": 3.843, "c": 10.17}, "sites": [["Ce", "2a", 0, 0, 0], ["Rh", "4d", 0, 0.5, 0.25], ["B", "4e", 0, 0, 0.3522], ["C", "2b", 0, 0, 0.5]], "relaxed_in": "r²SCAN", "starting_structure": "a measured one from the Crystallography Open Database"}, "values": {"plasma_frequency_eV": 1.96, "rms_fermi_velocity_1e5_m_per_s": 2.67, "resistivity_times_mean_free_path_1e-16_ohm_m2": 41.2, "lowest_plasma_frequency_eV": 1.85, "highest_plasma_frequency_eV": 2.01, "resistivity_times_mean_free_path_along_best_axis_1e-16_ohm_m2": 39.6, "resistivity_times_mean_free_path_along_worst_axis_1e-16_ohm_m2": 45.0}, "ground_state": {"method": "r²SCAN", "program": "dft", "energy_above_hull_meV_per_atom": 0, "magnetic_order": "antiferromagnetic"}, "notes_on_the_results": {"notes": ["The plasma frequency is 2.01 eV in the ab plane and 1.85 along c, with a root mean square of 1.96.", "The resistivity times λ is 39.6 × 10⁻¹⁶ Ω m² in the ab plane and 45.0 along c, with a harmonic mean of 41.2."]}, "run_times": {"this_property": ["r²SCAN single point with band energies, 9 runs (12 atoms, 600 k-points, spin-polarised): from 60 s (bands at 320 k-points) to 1.9 min (bands at 100 k-points) on 16 vCPUs, summing to 11 min.", "BoltzTraP2, band interpolation and Boltzmann transport, 4 runs (12 atoms, 16 bands): from 8 s (100 irreducible k-points) to 17 s (1,598 irreducible k-points) on 4 vCPUs (AMD EPYC), summing to 42 s.", "Together these used 3.0 vCPU-hours."]}}